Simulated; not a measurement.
{"formula": "LiRhO2", "space_group": "Fd-3m", "property": "lattice thermal conductivity", "of": {"temperature_K": 600}, "method": {"name": "the phonons' Boltzmann equation with three-phonon, four-phonon and isotope scattering, and wave-like tunnelling between branches, on forces from r²SCAN", "program": "The DFT code, phono3py 4.13 and FourPhonon 1.3, with our own scripts for the force constants", "known_error": "In our tests near 300 K, some in PBEsol, crystals that were too anharmonic for this method or had imaginary modes came out at 0.3 to 4 times the measured value."}, "notes": ["The crystal is taken as perfectly ordered, and any mixing of its elements on one kind of site, as in a solid solution, would usually lower the conductivity, and greatly if their masses differ widely.", "Wavevectors q are in the reciprocal axes of the conventional cell.", "The remaining notes are on the crystal's structure and ground state.", "A real form can lie above another if it is made at high pressure or temperature. DFT can also misrank two forms, as r²SCAN puts rutile above anatase, and hcp Co above bcc.", "In our tests on compounds of Rh, Ir, Pd, Pt or Au with oxygen or a halogen, the gap in r²SCAN was typically 30 to 50% narrower than HSE06's, which may itself be too wide."], "caution": "Some of these results are doubtful; see the notes after them.", "values": {"conductivity_W_per_m_K": null}, "structure": {"origin_choice": 2, "cell": {"a": 8.479}, "sites": [["Li", "16c", 0, 0, 0], ["Rh", "16d", 0.5, 0.5, 0.5], ["O", "32e", 0.2571, 0.2571, 0.2571]], "relaxed_in": "r²SCAN", "starting_structure": "a calculated one from the Materials Project"}, "ground_state": {"method": "r²SCAN", "program": "dft", "energy_above_hull_meV_per_atom": 8, "magnetic_order": "none"}, "notes_on_the_results": {"notes": ["The conductivity isn't settled, since at 600 K the calculated widths of its phonons are on average 24.3% of their frequencies, counting none as over 100%, and we trust this perturbation theory only up to 8%. Without four-phonon scattering, whose calculated rates are unsure once they are so high, the mean width would be 7.7%. The fitted force constants give no imaginary phonon.", "The solution itself came to 2.00 W/(m K), as a mean over directions. That and the figures below may be far off, and count as no values. In our tests, crystals that were too anharmonic mostly came out at 0.4 to 0.9 times their measured conductivities, but CuI at 4 times. The force constants were fitted to the forces in 40 randomly displaced supercells, with Born charges found by perturbation theory with r²SCAN.", "The heat capacity is 4.06 MJ/(m³ K). In displacements as large as classical thermal motion's, the cubic forces are 23% of the harmonic ones. The strongest bonds set that figure, which says little of a loosely held atom. Over all the modes, most of which carry little heat, the phonons' widths are on average 24.3% of their frequencies, and would be 7.7% without four-phonon scattering. Four-phonon collisions make 34% of the scattering of those that carry the heat.", "Half of the heat is carried by phonons below 59 cm⁻¹, and nine tenths below 411, in a spectrum that reaches 615. Half is carried by free paths of over 5.6 nm, in modes that hold 0.49% of the heat capacity. Half is carried by phonons that are faster than 3.4 km/s, and half by those that live longer than 1.7 ps. These medians follow whichever modes still carry the heat, so more scattering can raise them.", "By frequency, in steps of 50 cm⁻¹ from zero, the shares of the heat are 30, 41, 7, 4, 4, 1, 3, 1, 4 and 4%, with 3% above 500. By branch, counted from the lowest at each wavevector, the first 6 carry 23, 35, 18, 1, 1 and 1%, and the other 42 together 22%.", "These are the 8 modes with the largest shares of the heat on this mesh of 343 wavevectors, each with its number of equivalent wavevectors, its frequency, speed and lifetime, and their joint share: branch 2 at q = (2/7, 0, 0), ×6, 38 cm⁻¹, 3.4 km/s, 16 ps, 12.9%; branch 1 at q = (2/7, 0, 0), ×6, 38 cm⁻¹, 3.4 km/s, 16 ps, 12.9%; branch 3 at q = (1/7, 1/7, 1/7), ×8, 58 cm⁻¹, 5.9 km/s, 2.4 ps, 8.4%; branch 2 at q = (2/7, 2/7, 0), ×12, 54 cm⁻¹, 3.4 km/s, 5.6 ps, 7.5%; branch 2 at q = (3/7, 1/7, 1/7), ×24, 60 cm⁻¹, 3.2 km/s, 2.0 ps, 4.5%; branch 3 at q = (2/7, 2/7, 0), ×12, 90 cm⁻¹, 5.2 km/s, 1.1 ps, 3.6%; branch 2 at q = (3/7, 3/7, 1/7), ×24, 79 cm⁻¹, 3.2 km/s, 1.2 ps, 2.5%; branch 1 at q = (3/7, 1/7, 1/7), ×24, 57 cm⁻¹, 3.6 km/s, 0.86 ps, 2.4%. The modes nearest Γ also stand for the longer waves that the mesh misses, so their shares, and those of the lowest frequencies, depend on the mesh. The four-phonon rates are sampled at random, so the lifetime and share of a mode that is scattered mostly that way can be far off.", "It would be 43% higher without four-phonon scattering, the same with one isotope of each element, and the same by relaxation times, which treat every collision as resisting the flow. Tunnelling between modes gives 44% of it, or 0.87 W/(m K), which is left out of the shares of the heat above. Our own correction for the longest sound waves, which phono3py's mesh samples poorly, gives 10% of the conductivity. In grains of 100 nm, whose walls scatter every phonon, it is 1.83 W/(m K), or 92% as much. That includes 0.87 W/(m K) of tunnelling, which was calculated again with the walls' scattering added to the modes' widths. Of the heat in those grains, tunnelling aside, half is carried below 75 cm⁻¹ and nine tenths below 430, and the lowest three branches carry 72%. Tunnelling isn't calculated again for the mean values without four-phonon scattering and with one isotope of each element, but is held at 0.87 W/(m K).", "By the fitted force constants, the lowest optical mode at Γ is 136 cm⁻¹, with 96% of its kinetic energy on Li; and the lowest mode of the waves that double the cell, at L, is 86 cm⁻¹, moving the atoms mostly across the wavevector, with 74% of its kinetic energy on Rh and 24% on O. A mode can be low because its atoms are heavy, so these shares needn't show which atom is held most loosely.", "At 600 K its phonons are strongly damped. Heat then also shifts their frequencies, which is left out, and can change the value by a third or more. This cell is nearly made up of copies of a smaller one, whose branches it folds together, so tunnelling's share isn't settled. In our test, on structures that a learned potential relaxed and with its forces, practically pure MgO, Si and AlN in cells of 16 to 64 atoms got 11 to 25% less conductivity than in their own cells, and up to 22% of it counted as tunnelling, against under 1%.", "A separate calculation of its harmonic spectrum, by frozen waves, found no imaginary mode at its own wavevectors.", "The remaining notes are on the crystal's structure and ground state.", "The crystal lies 8 meV per atom above another structure of this formula, a measured one (COD 1008161) in space group R-3m."]}, "run_times": {"this_property": ["Drawing of randomly displaced supercells: 2 s on 4 vCPUs (Intel Xeon).", "r²SCAN single point, 36 runs: from 11 s (64 atoms, 12 k-points) to 48 s (80 atoms, 3×3×3 k-mesh) on 16 vCPUs (Intel Xeon), summing to 12 min.", "r²SCAN single point, 8 runs (48 atoms, 12 k-points): 30 to 46 s each on 4 vCPUs (Intel Xeon), summing to 4.7 min.", "r²SCAN DFPT permittivity and Born charges with their ground state (16 atoms, 5×5×5 k-mesh, further k-points of its own for the field's response): 15 s on 16 vCPUs (Intel Xeon).", "phono3py and FourPhonon, phonon Boltzmann transport with three-phonon scattering and randomly sampled four-phonon processes, after a fit of force constants to given forces (16 atoms, 343 three-phonon q-points): 48 s on 16 vCPUs (AMD EPYC).", "Together these used 3.8 vCPU-hours."]}}